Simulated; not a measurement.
{"formula": "ZrSe3", "space_group": "P2_1/m", "property": "barrier to an atom's migration", "of": {"atom": "Se", "mechanism": "vacancy", "path": "the easiest"}, "method": {"name": "r²SCAN+rVV10 in a supercell, on paths from nudged elastic bands in the learned potential PET-MAD", "program": "The DFT code, with UPET 0.3.1 and ASE 3.30 for the paths", "known_error": ""}, "notes": ["The barrier is the least energy, above the lowest form of one isolated vacancy, at which the hops that were found join into an endless path. The energy to make the vacancy, its binding to other defects, and zero-point motion are left out.", "The supercell has 48 atoms and repeats every 10.3 Å, with the crystal's lattice held. The supercell is neutral, but its vacancy may pass charge to the crystal's bands, and a real one may be charged.", "The potential's own figures, the hops' lengths and the size corrections come from structures that the learned potential PET-MAD relaxed and DFT didn't. The potential was trained on r²SCAN.", "Each energy has its own size correction, for the strain between the defect and its periodic copies, which the potential finds in a cell of 288 atoms.", "An element's sites are numbered in the order in which the structure lists them.", "The search follows a limited number of forms and hops, and can miss a lower path.", "Fixed settings of the search for hops, unless a run says otherwise: BFGS relaxes the defect's forms to 0.015 eV/Å or for 150 steps, whichever comes first. Each hop is first relaxed halfway along, in up to 5 of the roomiest ways past the atoms in between. Only hops that may bear on a barrier, and a few more, get a band, by one of those ways. Another way gets one only if its middle lies below that band's top, so a lower way can be missed. A band starts with 5 to 9 images between its ends, and has springs of 1 eV/Å² and the improved tangent. FIRE moves it to 0.3 eV/Å or for 25 steps, and then, with its top image climbing and looser limits for the others, to 0.04 eV/Å or for 80 steps. A band that passes a resting place is split there. A top image that hasn't settled is then moved on its own, by BFGS. A hop is given up if its ends relax to other places, if over 0.12 eV/Å is left on its top image, or if an atom jumps over 2.2 Å between images. In a larger cell BFGS relaxes each form and saddle to 0.01 eV/Å or for 110 steps, with a saddle kept from moving along its unstable mode, or along its band if none is found. It counts as lost there if its fastest atom's distance to one of its 4 nearest neighbours changes by over 0.3 Å. Any band still running 120 minutes into the search is stopped, and so is any relaxation at 180 minutes.", "Fixed settings of the denser bands in PET-MAD: up to 12 hops that still have no saddle, and may decide the easiest path or the barrier that was asked for, get such bands from two starts, and keep the lower. Those have 7 to 35 images between their ends, whatever number the run has set, and springs of 5 eV/Å². FIRE moves them whole for up to 250 steps, and only then do their top images climb, by BFGS. They are given up 220 minutes into the search, and in this potential the search's other two limits on time are 180 minutes longer than usual.", "Fixed settings of DFT's correction of a hop: it takes up to 10 quasi-Newton steps, which start from the potential's force constants and move no atom over 0.2 Å. They end once the next is predicted to change the energy by under 0.02 eV, or 0.06 after the last that is allowed, and that change is added. A saddle whose first forces reach 0.15 eV/Å (rms) is also tested by a step off it, if any step is left."], "caution": "Some of these results are doubtful; see the notes after them.", "structure": {"cell": {"a": 5.438, "b": 3.762, "c": 9.494, "beta": 97.56}, "sites": [["Zr", "2e", 0.2144, 0.25, 0.3435], ["Se", "2e", 0.0446, 0.25, 0.8267], ["Se", "2e", 0.6141, 0.25, 0.8326], ["Se", "2e", 0.737, 0.25, 0.4456]], "relaxed_in": "r²SCAN+rVV10", "starting_structure": "a measured one from the Crystallography Open Database"}, "values": {"barrier_eV": 1.69, "path_crosses_the_crystal": "along b", "hops_calculated_in_DFT": [{"between": "the split form on Se1/Se2 and the split form on Se1/Se2", "atoms_move_by_Å": [3.88, 1.13, 1.13], "saddle_above_the_lowest_form_eV": 1.69}, {"between": "the split form on Se1/Se2 and the split form on Se1/Se2", "atoms_move_by_Å": [3.76, 1.13, 1.13], "saddle_above_the_lowest_form_eV": 1.88}], "neighbours_of_the_atom_that_moves_farthest": {"at_the_limiting_saddle": "2 Zr at 3.35 Å and 2 Se at 2.60 Å", "nearest_other_atom_there": "Se at 3.45 Å", "nearest_Zr_there_had_they_not_moved": "3.45 Å", "nearest_Zr_when_it_is_on_its_lattice_site": "2 at 2.74 Å"}, "size_correction_in_the_barrier_eV": -0.08, "by_the_learned_potential_alone": {"barrier_eV": 1.58, "energies_along_the_limiting_hop_without_size_correction_eV": [0.0, 0.22, 0.9, 1.66, 1.27, 0.85, 0.46, 0.12, 0.01], "limiting_hop_bows_by_Å": 0.2}}, "ground_state": {"method": "r²SCAN+rVV10", "program": "dft", "energy_above_hull_meV_per_atom": 0, "magnetic_order": "none"}, "notes_on_the_results": {"notes": ["As the potential relaxes it, without DFT, the vacancy is split, with one Se between two empty sites, Se1 and Se2, that lie 2.35 Å apart (that Se has 2 Zr at 2.59 Å and 13 Se at 3.70 to 4.30 Å). It is 1.83 eV higher at Se3. A plain vacancy at Se1 or Se2 isn't stable.", "For the vacancy, DFT's energy is that of a structure which the potential relaxed and DFT didn't, since DFT's forces on it were already small.", "The vacancy and the saddle were both started with a spin, and ended with none.", "On the potential's vacancy and saddle, r²SCAN+rVV10 found forces of 0.07 eV/Å (rms). Relaxing the saddle in r²SCAN+rVV10 moved atoms by up to 0.05 Å. That took 1 step for the saddle.", "Of 34 candidate hops, the potential has a finished band for 23. The search dropped 7 of the 34 beforehand, for lying over about 5 eV halfway or for sliding to another resting place. With no correction for the cell's size, it has the limiting hop's top at 1.66 eV. The lowest hops that this calculation left to the potential are one from the split form on Se1/Se2 to the split form on Se1/Se2, in which 3 atoms move together, by 4.03, 1.22 and 1.22 Å, with its top at 1.96 eV; one from the split form on Se1/Se2 to the split form on Se1/Se2, in which 3 atoms move together, by 3.09, 1.22 and 1.13 Å, at 2.02 eV; one from the split form on Se1/Se2 to the split form on Se1/Se2, in which 4 atoms move, but not in step, by 4.03, 3.98, 1.22 and 1.13 Å, at 2.53 eV. Those with no finished band include one from the split form on Se1/Se2 to the split form on Se1/Se2, in which 4 atoms move, by 3.76, 3.09, 1.22 and 1.13 Å, whose roughly relaxed middle lies at 3.10 eV.", "By the potential alone, on structures that it relaxed and with its size corrections, joining hops into one network in the ab plane takes 0.29 eV more than its own easiest path.", "Joining hops into one network in all three directions takes 3.25 eV, by a calculation that rests partly on structures which only the potential relaxed.", "For such a defect a potential can be much farther from DFT than for a simple ion in a salt. To the potential this lattice is squeezed, with a mean pressure of 1.2 GPa, which can shift its own values.", "In the supercell the potential has 1.66 eV for the saddle that limits its own easiest path, and on the same structures, with no atom moved, a second potential, PET-OMat, has 1.46 eV.", "The remaining notes are on the crystal's structure and ground state.", "At its size, the gap in r²SCAN+rVV10 is typically 20 to 40% too narrow, by our tests, and can be under half the real one."]}, "run_times": {"this_property": ["The learned potential PET-MAD, relaxations and nudged elastic bands for a vacancy's hops, then single points of the smaller cell in PET-OMat (47 atoms, at least 23 paths, minima and saddles relaxed again with 287 atoms): 1.9 h on 16 vCPUs (AMD EPYC).", "The learned potential PET-MAD, finite-difference Hessian to precondition DFT's steps, 3 runs (47 atoms): 23 to 26 s each on 4 vCPUs (Intel Xeon), summing to 73 s.", "r²SCAN+rVV10 single point, 7 runs (47 atoms, 4 k-points, spin-polarised): 19 to 68 s each on 16 vCPUs, summing to 3.4 min.", "Together these used 32 vCPU-hours."]}}